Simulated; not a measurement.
{"step": "a step that breaks Ge124–H194 and forms O175–H194, which the search gave in place of Ge–H–Ge → Ge–Ge + H on a nearby anion, in a cell of charge +1", "site": "a vacancy of O", "place": "5.1 Å into the amorphous GeO₂ from interface 2, Ge(001) under GeO₂", "stack": "GeO₂ on Ge(001)", "model": "The clean cell has 193 atoms and is 11.4 × 11.4 Å in the plane. It repeats 18 Å of Ge and 11 Å of amorphous GeO₂, with no vacuum. In the plane the Ge has r²SCAN's lattice constant (a = 5.677 Å). The film is one small, fully bonded network of about 3.6 g/cm³, which stands in for the glass. The channel's atoms with one, two and three bonds to O number 4, 4 and 0 at interface 1, and 1, 4 and 3 at interface 2. The cell is one of 48 networks that were annealed by switching bonds under a model of springs, with six H atoms on chosen sorts of site. The learned potential PET-MAD relaxed the lowest, and r²SCAN chose among eight for a low energy, a clean gap, a small field in the channel and a usual density. The cell was aged until 47 anneals and pushes with PET-MAD proposed nothing that r²SCAN put 0.01 eV lower. r²SCAN then relaxed its atoms and its period. A real interface has many local structures, and this is only one.", "method": "Plane-wave PAW DFT in our DFT code, with waves that fade out about a cutoff of 510 eV and end at 561, the one k-point (¼, ¼, ¼) and 0.01 eV of Gaussian smearing. A model of springs sketched routes for this step, with its possible partners and the sides from which they meet. PET-MAD and another learned potential followed those, and proposed 6 routes. The meta-GGA r²SCAN took a single point at each one's top, and relaxed the ends of each, with all atoms free in a fixed lattice. It ran a climbing-image nudged elastic band of five inner images on 2 of them, and the one with about the lowest top is given, with a preference for the named bonds and for low ends. The screened hybrid HSE06 then relaxed that route's ends and band again. The values in the double range-separated hybrid HISS are single points on HSE06's structures. A charge's periodic images are removed by this study's own solution of Komsa and Pasquarello's model for layered dielectrics. A band edge is the bulk's in the same functional, lined up by the potential in its layer. Every functional's start, top and end were solved with a search for lower electronic states. This is one step at one site of one model, and another mechanism can be lower. The energies have no vibrations, tunnelling or temperature.", "known_errors": "Against 10 measured activation energies of H₂'s reaction with dangling bonds and of the H's loss, with zero-point terms, HSE06 was 0.35 eV off on average (16% of their size). That missed our marks, but beat predicting no change between like cases. The others' mean misses were: HISS 0.36 eV (17%), r²SCAN 0.39 eV (18%). At the Si and Ge of a channel, its barriers counted from H₂ in the gas were on average 0.33 eV too low (21%), and its energies to free an H atom 0.48 eV too high (18%). Some of the measured barriers count from H₂ dissolved in the oxide, which could move that first error by 0.1 eV (6%) either way. Those are all in Si, SiGe, SiC or SiO₂, and no other material's, passivant's or step's energy was checked. In 162 cases drawn at random, a wider search from another seed found a top over 0.1 eV lower in r²SCAN for 11, by up to 1.05 eV (65% of its barrier). In 124 cases, VASP's r²SCAN barrier on the same structures differed by 0.01 eV on average (0.9%).", "notes": ["The path was begun for the named step, so a more direct one between these ends can be much lower.", "In HSE06 and r²SCAN the step between the relaxed ends differs from its name, as Ge125–H194 is parted at both ends and Ge124–Ge125 is parted at both ends.", "In HSE06 and r²SCAN H194 starts on Ge124 alone, and not midway in a bond.", "In r²SCAN the path passes a well of at least 0.53 eV, so it is more than one step, and only one of its tops was climbed."], "conventions": "The reaction energy is the end's less the start's. Each is this route's own local minimum, with the reactants or the products side by side, and their lowest form can lie well under it. Atoms keep their numbers in the clean stack, but for added ones and the site's own H, which follow those, and z runs across the layers. Each near atom is given in one periodic image, so a bond may cross the cell's edge. An IAO charge is an atom's charge in our DFT code's intrinsic atomic orbitals. This thin cell's gap is wider than the bulk's, so it can hold a carrier on atoms that it would leave in a thick layer.", "bonds_in_HSE06": {"broken": ["Ge124–H194"], "formed": ["O175–H194"]}, "barrier_eV": {"HSE06": 2.56, "HISS": 2.88, "r²SCAN": 2.42}, "reverse_barrier_eV": {"HSE06": 2.33, "HISS": 2.47, "r²SCAN": 2.2}, "reaction_energy_eV": {"HSE06": 0.23, "HISS": 0.41, "r²SCAN": 0.22}, "agreement_of_the_functionals": {"spread_of_the_barrier": "0.46 eV, or 18% of HSE06's barrier", "all_give_the_reaction_energy_one_sign": true}, "paths": {"HSE06": {"distance_along_it_angstrom": [0.0, 1.53, 2.44, 3.54, 4.72, 5.77, 6.71], "uncorrected_energy_eV": [0.0, 2.56, 0.91, 0.52, 0.34, 0.31, 0.24], "lengths_angstrom": {"Ge124–Ge125": [4.06, 4.24, 4.3, 4.16, 4.02, 3.99, 3.98], "Ge124–H194": [1.51, 1.6, 2.35, 2.51, 2.48, 2.6, 2.75], "Ge125–H194": [3.65, 3.3, 3.49, 4.33, 4.61, 4.58, 4.37], "O175–H194": [2.78, 1.43, 0.97, 0.97, 0.97, 0.97, 0.97]}}, "r²SCAN": {"distance_along_it_angstrom": [0.0, 1.54, 3.0, 4.53, 5.91, 7.24, 8.68], "uncorrected_energy_eV": [0.0, 2.42, 0.6, 0.32, 0.86, 0.79, 0.23], "lengths_angstrom": {"Ge124–Ge125": [4.06, 4.22, 4.18, 3.99, 4.18, 4.18, 3.97], "Ge124–H194": [1.51, 1.6, 2.47, 2.48, 2.71, 2.72, 2.72], "Ge125–H194": [3.64, 3.3, 4.17, 4.62, 4.27, 3.75, 4.36], "O175–H194": [2.79, 1.44, 0.97, 0.97, 0.97, 0.97, 0.98]}}}, "hydrogen's_vibrations_in_r²SCAN": {"moving_atoms_with_all_others_held": ["H194"], "harmonic_modes_per_cm": {"start": [663, 727, 2227], "top": ["1295i", 627, 1874], "end": [450, 1038, 3418]}, "zero_point_energy_to_add_eV": {"barrier": {"H": -0.069, "D": -0.049}, "reverse_barrier": {"H": -0.149, "D": -0.105}, "reaction_energy": {"H": 0.08, "D": 0.057}}}, "rates": {"about": "Estimates as (kT/h) exp(−barrier/kT), with any zero-point term above, and with no entropy or tunnelling. They are for atoms that already lie as at that end, so the supply of a reactant isn't in them. A barrier under 0.15 eV has none, nor has a path with no top between its ends, or an end that is held or that lies over a dip. The isotope ratio is from the harmonic partition functions of the modes above. An error of 0.1 eV is a factor of 18 at 125 °C, and of 6 at 400 °C.", "forward at 125 °C": {"log10_per_second": {"HSE06": -18.6, "HISS": -22.7, "r²SCAN": -16.8}, "spread_in_decades": 5.9, "rate_over_that_with_D_for_every_moving_H": 2.0}, "forward at 400 °C": {"log10_per_second": {"HSE06": -5.5, "HISS": -7.9, "r²SCAN": -4.5}, "spread_in_decades": 3.4, "rate_over_that_with_D_for_every_moving_H": 1.6}, "reverse at 125 °C": {"log10_per_second": {"HSE06": -14.7, "HISS": -16.5, "r²SCAN": -13.0}, "spread_in_decades": 3.5, "rate_over_that_with_D_for_every_moving_H": 3.9}, "reverse at 400 °C": {"log10_per_second": {"HSE06": -3.2, "HISS": -4.2, "r²SCAN": -2.2}, "spread_in_decades": 2.0, "rate_over_that_with_D_for_every_moving_H": 2.4}}, "electrons_in_HSE06": {"gap of Ge, eV": 0.67, "start": {"iao_charges": {"H194": -0.08, "Ge124": 1.41, "Ge125": 1.66, "O175": -0.83}}, "top": {"iao_charges": {"H194": 0.2, "Ge124": 1.12, "Ge125": 1.65, "O175": -0.81}, "localised orbitals over the valence edge of Ge": [{"eV": -2.21, "spin": "both", "filling": 1.0, "largest_shares": {"O175": 0.17, "Ge124": 0.16, "H194": 0.11, "O172": 0.07}}]}, "end": {"iao_charges": {"H194": 0.41, "Ge124": 0.89, "Ge125": 1.66, "O175": -0.73}, "localised orbitals over the valence edge of Ge": [{"eV": -2.02, "spin": "both", "filling": 1.0, "largest_shares": {"Ge124": 0.47, "O172": 0.18, "O151": 0.11}}]}}, "ends_in_HSE06": {"start": [{"atom": "H194", "bonds_angstrom": {"Ge124": 1.506}}, {"atom": "Ge124", "bonds_angstrom": {"H194": 1.506, "O175": 1.737, "O172": 1.754, "O151": 1.788}, "bond_angles_degrees": [101.6, 104.6, 104.9, 113.1, 113.1, 118.2]}, {"atom": "Ge125", "bonds_angstrom": {"O173": 1.733, "O136": 1.76, "O193": 1.768, "O132": 1.781}, "bond_angles_degrees": [101.7, 102.5, 102.7, 112.2, 112.4, 122.1]}, {"atom": "O175", "bonds_angstrom": {"Ge109": 1.728, "Ge124": 1.737}, "bond_angles_degrees": [139.0]}], "end": [{"atom": "H194", "bonds_angstrom": {"O175": 0.974}}, {"atom": "Ge124", "bonds_angstrom": {"O172": 1.83, "O151": 1.911, "O175": 2.156}, "bond_angles_degrees": [86.7, 89.1, 93.5]}, {"atom": "Ge125", "bonds_angstrom": {"O173": 1.728, "O193": 1.767, "O132": 1.767, "O136": 1.771}, "bond_angles_degrees": [101.3, 103.6, 103.8, 110.6, 113.0, 121.7]}, {"atom": "O175", "bonds_angstrom": {"H194": 0.974, "Ge109": 1.787, "Ge124": 2.156}, "bond_angles_degrees": [113.5, 117.7, 125.7]}]}, "near_atoms_in_HSE06_angstrom": {"start": {"H194": [0.92, 0.81, -0.36], "O175": [-1.26, 0.47, 1.35], "Ge124": [-0.18, 1.48, 0.44], "Ge109": [-1.37, -1.16, 1.89], "O132": [1.64, 0.11, 2.09], "O167": [0.89, -1.88, -1.87], "O136": [0.11, -2.11, 1.53], "O172": [-1.3, 2.38, -0.56], "O151": [0.45, 2.67, 1.62], "O183": [0.87, 0.68, -3.1], "Ge125": [1.68, -1.67, 2.21], "Ge121": [1.7, -0.86, -3.06], "O190": [-2.79, -1.85, 1.13], "O185": [3.28, -0.64, -2.3], "O163": [-1.54, -1.24, 3.62], "O193": [3.2, -2.08, 1.4], "Ge118": [-0.79, 3.56, -1.73], "Ge113": [2.85, 0.86, 3.07], "O139": [0.84, 3.99, -1.25], "Ge108": [1.82, 3.6, 1.98], "O173": [1.75, -1.92, 3.92], "O169": [-2.89, 2.06, 3.82], "O191": [4.2, -0.21, 3.18], "Ge110": [4.75, -1.43, 2.0], "O171": [-0.45, 2.83, 4.78], "Ge120": [-2.02, 3.46, 4.38], "Ge111": [2.26, -2.74, 5.4]}, "top, those over 0.1 Å from the start": {"H194": [0.0, 0.0, 0.0], "O175": [-1.07, 0.16, 0.93], "Ge124": [0.03, 1.59, 0.18], "Ge109": [-1.36, -1.27, 1.86], "O136": [0.13, -2.26, 1.64], "O172": [-1.3, 2.51, -0.54], "O190": [-2.82, -1.95, 1.16], "O163": [-1.54, -1.12, 3.59], "Ge118": [-0.83, 3.64, -1.76]}, "end, those over 0.1 Å from the start": {"H194": [-1.73, 1.11, 2.19], "O175": [-1.31, 0.53, 1.53], "Ge124": [0.1, 1.4, 0.16], "O163": [-1.55, -1.32, 3.68], "O139": [0.83, 4.07, -1.33], "O171": [-0.41, 2.79, 4.7]}}, "other_routes_in_r²SCAN": ["Its top lies 0.13 eV over the given one's, and in it Ge125–O167 also breaks and Ge125–H194 doesn't change as named."], "run_times": ["r²SCAN relaxation in our DFT code (193 atoms): 119 s on 16 vCPUs (AMD EPYC).", "r²SCAN single point with a search for lower states in our DFT code, 4 runs (193 atoms): 159 to 411 s each on 16 vCPUs (AMD EPYC, Intel Xeon).", "sketches of the reaction's routes from a model of springs: 3 s on 2 vCPUs (Intel Xeon).", "searches for saddles and their ends with a learned potential, and not DFT (193 atoms): 50 s on one shared H100.", "r²SCAN single point in our DFT code, 6 runs (193 atoms): 82 to 351 s each on 16 vCPUs (AMD EPYC, Intel Xeon, Intel Xeon Platinum 8488C).", "r²SCAN relaxation of a reaction's end in our DFT code, 12 runs (193 atoms): 127 to 805 s each on 16 vCPUs (AMD EPYC, AMD EPYC 9755, Intel Xeon, Intel Xeon 6975P-C).", "search of the reaction's routes with the learned potential PET-MAD (193 atoms): 745 s on 16 vCPUs (AMD EPYC).", "r²SCAN elastic band in our DFT code, 2 runs (193 atoms): 773 to 792 s each on 32 vCPUs (AMD EPYC).", "HSE06 relaxation in our DFT code (193 atoms): 317 s on 32 vCPUs (AMD EPYC).", "HSE06 single point with a search for lower states in our DFT code (193 atoms): 48 s on one H200.", "HSE06 relaxation of a reaction's end in our DFT code, 2 runs (193 atoms): 208 to 291 s each on 32 vCPUs (AMD EPYC).", "HSE06 elastic band in our DFT code (193 atoms): 3,424 s on 32 vCPUs (Intel Xeon).", "HSE06 single point with a search for lower states in our DFT code, 3 runs (193 atoms): 941 to 1,280 s each on 32 vCPUs (AMD EPYC).", "HISS single point with a search for lower states in our DFT code, 3 runs (193 atoms): 1,043 to 1,233 s each on 32 vCPUs (AMD EPYC, Intel Xeon).", "HISS single point with a search for lower states in our DFT code (193 atoms): 60 s on one H200.", "r²SCAN displacements of hydrogen in our DFT code, 3 runs (193 atoms): 200 to 513 s each on 16 vCPUs (AMD EPYC, Intel Xeon)."]}